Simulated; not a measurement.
{"formula": "BaBiBSe4", "space_group": "C2/m", "property": "band gap under pressure", "method": {"name": "r²SCAN+rVV10, from cells of slightly less and more volume with the shape and atoms relaxed, at 0 K", "program": "dft", "known_error": "In our tests of r²SCAN on nine mostly stiff crystals without moments, the gap's dE/d ln V was on average 1.0 eV from the measured one and its dE/dP 7 meV per GPa, though a soft crystal's error per GPa can be many times that."}, "notes": ["The slopes leave out spin–orbit coupling, which can change them.", "The remaining notes are on the crystal's structure and ground state.", "Without spin–orbit coupling, the gap in r²SCAN+rVV10 of a compound of Pb, Bi or Po can be far wider than the real one, as it is in PbTe and Bi₂Te₃.", "With spin–orbit coupling a gap in r²SCAN+rVV10 is usually too narrow, so it needn't be nearer the real one than the gap without."], "caution": "Some of these results are doubtful; see the notes after them.", "structure": {"cell": {"a": 15.423, "b": 6.567, "c": 7.9, "beta": 101.59}, "sites": [["Ba", "4i", 0.1836, 0, 0.1859], ["Bi", "4i", 0.456, 0, 0.2437], ["B", "4i", 0.1038, 0, 0.6499], ["Se", "4i", 0.032, 0, 0.8217], ["Se", "4i", 0.3419, 0, 0.9434], ["Se", "8j", 0.1399, 0.2546, 0.5622]], "relaxed_in": "r²SCAN+rVV10", "starting_structure": "a calculated one, made by putting other elements into a structure from the Materials Project or the Crystallography Open Database and relaxing it with the learned potential PET-OMat"}, "values": {"gap_slope_with_pressure_meV_per_GPa": -151, "gap_slope_with_log_volume_eV": 3.67, "least_direct_gap_slope_with_log_volume_eV": 3.22, "hydrostatic_bulk_modulus_GPa": 24.3}, "ground_state": {"method": "r²SCAN+rVV10", "program": "dft", "energy_above_hull_meV_per_atom": 29, "band_gap_eV": 1.58, "band_gap_with_spin_orbit_eV": 1.3, "magnetic_order": "none"}, "notes_on_the_results": {"notes": ["With 2% less and more volume (steps of 0.02 in ln V), and the shape and atoms relaxed, the pressure changes by +0.52 and −0.45 GPa, which is a bulk modulus of 24.3 GPa. Each 1% of volume changes a by 0.49%, b by 0.16% and c by 0.36%, and the angles too.", "The r²SCAN+rVV10 gap changes by −77 meV when squeezed and by +70 meV when stretched, so dE/d ln V is 3.67 eV and dE/dP is −151.0 meV per GPa.", "The least direct gap changes by −67 meV when squeezed and by +61 meV when stretched, so its dE/d ln V is 3.22 eV and its dE/dP is −132.3 meV per GPa.", "Its elastic constants didn't settle whether the structure is mechanically stable, and these results are for it with its symmetry kept."]}, "run_times": {"this_property": ["r²SCAN+rVV10 relaxation in a fixed cell, 9 runs (14 atoms, 96 k-points): from 17 s to 25 s (both of those: 3 steps) on 16 vCPUs, summing to 3.1 min.", "r²SCAN+rVV10 single point with band energies, 3 runs (14 atoms, 30 k-points, bands at 44 k-points): 11 to 25 s each on 16 vCPUs, summing to 48 s.", "Together these used 63 vCPU-minutes."]}}